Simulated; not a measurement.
{"formula": "NaNdGa4S8", "space_group": "Fddd", "property": "orbital make-up of the electronic states", "method": {"name": "r²SCAN, with Löwdin's projections of the states", "program": "our DFT code", "known_error": "In our tests on 61 crystals, our DFT code and VASP agreed within 0.05 eV on a centre and 1 point on a share nine times in ten, but another choice of orbitals often changes a share by 10 to 60% of itself, and typically moves a centre by 0.1 eV, or by 0.3 for an early metal's d and 0.7 for a metal's p."}, "notes": ["Our DFT code projects the states on free atoms' orbitals, made orthogonal by Löwdin's method, and our own script averages over energy, so counts and shares are approximate.", "A shell's centre is the mean energy of the middle 80% of its filled states, over all its element's atoms, and its marks are the means around their 10% and 90% points. Its count includes its share of the bonds, so a formally empty shell has one too.", "Energies are from the valence-band top, and states are counted down to −17 eV. A shell may have gaps between its marks, so its centre is a mean and needn't be a level. Weight in a distant band can pull a mark far out, and the centre too.", "The shares of the highest filled and the lowest empty state are means over any states that are degenerate with them. Those within 0.3 eV can differ, since a flatter band nearby can outweigh that state.", "The rest of the states lies in shells that aren't named, such as most elements' outer s, or in no orbital, as between the atoms. Most metals' empty p shells aren't projected on, so their neighbours' counts and shares take in part of that weight.", "The d shell of Nd is wide enough to take in part of the neighbours' states, so its weight in the filled states can be too high.", "The remaining notes are on the crystal's structure and ground state.", "Nd is calculated as trivalent, with its 4f electrons held in the core, so their moment and levels are left out. Its PAW file is pslibrary's, regenerated with an added f projector that was set by agreement with VASP.", "The gap in r²SCAN is usually too narrow, but the 4f levels that are left out, above all Pr's and Tb's, can really lie inside a wide gap, and make the real one narrower still."], "values": {"filled_shells": {"Nd 5d": {"electrons_per_atom": 1.6, "centre_eV": null, "lower_mark_eV": null, "upper_mark_eV": -0.8}, "Ga 4s": {"electrons_per_atom": 0.9, "centre_eV": -7.09, "lower_mark_eV": -13.0, "upper_mark_eV": -3.7}, "Ga 4p": {"electrons_per_atom": 1.7, "centre_eV": null, "lower_mark_eV": null, "upper_mark_eV": -1.5}, "S 3p": {"electrons_per_atom": 4.7, "centre_eV": -1.97, "lower_mark_eV": -4.8, "upper_mark_eV": -0.5}}, "shares_within_0.3_eV_of_the_valence_band_top_percent": {"S 3p": 95, "Ga 4p": 2, "Nd 5d": 1, "the rest": 3}, "shares_within_0.3_eV_of_the_conduction_band_bottom_percent": {"Nd 5d": 60, "Ga 4s": 18, "S 3p": 8, "Ga 4p": 6, "the rest": 8}, "shares_of_the_highest_filled_state_percent": {"S 3p": 96, "Ga 4p": 1, "the rest": 2}, "shares_of_the_lowest_empty_state_percent": {"Nd 5d": 60, "Ga 4s": 20, "S 3p": 7, "Ga 4p": 6, "the rest": 8}}, "structure": {"origin_choice": 2, "cell": {"a": 12.186, "b": 20.318, "c": 20.252}, "sites": [["Na", "16f", 0.125, 0.3716, 0.125], ["Nd", "8a", 0.125, 0.125, 0.125], ["Nd", "8b", 0.125, 0.125, 0.625], ["Ga", "32h", 0.086, 0.2505, 0.3046], ["Ga", "32h", 0.1245, 0.2526, 0.7611], ["S", "32h", 0.0025, 0.2539, 0.4062], ["S", "32h", 0.0039, 0.0846, 0.0022], ["S", "32h", 0.0053, 0.0842, 0.5027], ["S", "32h", 0.0154, -0.0001, 0.669]], "relaxed_in": "r²SCAN", "starting_structure": "a measured one from the Crystallography Open Database"}, "ground_state": {"method": "r²SCAN", "program": "our DFT code", "energy_above_hull_meV_per_atom": 0, "magnetic_order_without_4f_moments": "none"}, "notes_on_the_results": {"notes": ["Part of Nd 5d lies far down, among the s bands, which pull its lower mark down to −10.7 eV, and can pull its centre too, which comes out at −2.89 eV, so neither is given as a value.", "Part of Ga 4p lies far down, among the s bands, which pull its lower mark down to −12.4 eV, and can pull its centre too, which comes out at −5.81 eV, so neither is given as a value."]}, "run_times": {"this_property": ["Our DFT code, r²SCAN single point with density of states (56 atoms, 3×3×3 k-mesh, 6×6×6 k-mesh for the density of states): 2.8 min on 16 vCPUs (AMD EPYC)."]}}